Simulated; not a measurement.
{"formula": "Ga4SnO7", "space_group": "Pmn2_1", "property": "spontaneous polarisation and its reversal", "method": {"name": "r²SCAN, by the Berry phase along a path from a relaxed non-polar structure, at 0 K", "program": "The DFT code, with our own scripts for that structure, the path, the branch and the barrier", "known_error": "In our tests on 22 ferroelectric phases, the polarisation at 0 K was typically 28% from the one measured at finite temperature and usually too high, by half or more in all five with barriers under 5 meV per atom. At worst it was 6.6 times the measured one in SrBi₂Ta₂O₉ and 3.5 times in Sn₂P₂S₆, or 1.9 and 2.3 times other published values, which we took up only after seeing those misses. No measurement tests the barrier or the field."}, "notes": ["The polarisation is the change from the reference, a non-polar structure halfway to the reversed crystal, on the one branch that the Berry phase follows over 11 points of a path from there to the crystal, which are interpolated and not relaxed. It is the charge that this route carries, and one that moves other atoms, or turns whole molecules, can give another size or the opposite sign.", "The reference was relaxed with its symmetry held, and is given with its own axes, origin and order of sites.", "The ideal field comes from the path's steepest slope of the energy against the polarisation, with the whole crystal turning over at once. Real crystals switch at far lower fields, by moving the walls between domains, if they don't break down first.", "Of six far references that were found, DFT was given only the two that a learned potential, PET-OMat, chose after relaxing each itself. No value here is the potential's.", "Where a cation has a lone pair, as Pb, Bi and Sn can, r²SCAN can greatly overstate the polar distortion, as it did in PbTiO₃ and Sn₂P₂S₆.", "The values leave out spin–orbit coupling.", "The remaining notes are on the crystal's structure and ground state.", "The gap in r²SCAN is typically 20 to 30% too narrow, by our tests."], "caution": "Some of these results are doubtful; see the notes after them.", "values": {"spontaneous_polarisation_μC_per_cm2": 111, "switching_barrier_upper_bound_meV_per_atom": 82.5, "polar_well_depth_upper_bound_meV_per_atom": 58.9, "ideal_switching_field_upper_bound_MV_per_cm": 31.8, "its_components_along_the_axes_μC_per_cm2": {"c": -111}, "quanta_between_branches_μC_per_cm2": {"c": 23.2}, "shifts_along_the_polarisation_Å": {"Ga1": 0.67, "Ga2": 0.57, "Sn": 1.44, "O1": 0.13, "O2": 0.18, "O3": -0.1, "O4": -0.15}, "reference_band_gap_eV": 2.88, "reference_energy_above_the_crystal_meV_per_atom": 58.9, "reference_structure": {"space_group": "Pmmn", "origin_choice": 2, "cell": {"a": 4.029, "b": 14.075, "c": 5.552}, "sites": [["Ga", "4e", 0.25, 0.5058, 0.1864], ["Ga", "4e", 0.25, 0.6337, 0.6554], ["Sn", "2a", 0.25, 0.25, 0.972], ["O", "2b", 0.25, 0.75, 0.8177], ["O", "4e", 0.25, 0.1258, 0.2614], ["O", "4e", 0.25, 0.5181, 0.8433], ["O", "4e", 0.25, 0.6185, 0.3351]]}}, "structure": {"cell": {"a": 12.953, "b": 5.329, "c": 5.065}, "sites": [["Ga", "4b", 0.1195, 0.1704, 0], ["Ga", "4b", 0.2441, 0.681, 0.0185], ["Sn", "2a", 0, 0.6689, 0.3467], ["O", "2a", 0, 0.329, 0.1061], ["O", "4b", 0.1188, 0.8344, 0.0965], ["O", "4b", 0.1425, 0.1784, 0.651], ["O", "4b", 0.2253, 0.3591, 0.1608]], "relaxed_in": "r²SCAN", "starting_structure": "a calculated one from the Alexandria database"}, "ground_state": {"method": "r²SCAN", "program": "dft", "energy_above_hull_meV_per_atom": 95, "magnetic_order": "none"}, "notes_on_the_results": {"notes": ["The shifts of the crystal's sites run from the reference to the crystal, and are measured from the mean of the O atoms. The largest shift in any direction is 1.63 Å, of Sn.", "The path has a hump, 52% of the way from the crystal to the reference. It may be far smaller or absent on a better path, and another route could be easier. Without the hump, the barrier would be the reference's own height.", "The path has a gap at every point that was calculated.", "The search went on to far references, which take a large shear, or a shift of over 1.2 Å for some atom or 0.56 Å as a root mean square. Their paths' values are printed only for comparison, since a real crystal may well not switch by so long a route.", "A far one, in space group Pmmn, lies 201 meV per atom above the crystal. Its unrelaxed path's barrier is 201 meV per atom, and it carries 17.8 μC/cm².", "A far one, in space group P2/c, lies 147 meV per atom above the crystal. Its unrelaxed path's barrier is 400 meV per atom, and it carries 5.4 μC/cm²."]}, "run_times": {"this_property": ["r²SCAN relaxation, 6 runs (24 atoms): from 7 s (32 k-points, 2 steps) to 23 s (32 k-points, 12 steps) on 16 vCPUs (AMD EPYC), summing to 83 s.", "r²SCAN single point (24 atoms, 120 k-points): 23 s on 4 vCPUs (AMD EPYC).", "r²SCAN single point (24 atoms, 100 k-points): 13 s on 16 vCPUs (AMD EPYC).", "r²SCAN single point with band energies, 4 runs (24 atoms): from 8 s (24 k-points, bands at 33 k-points) to 20 s (24 k-points, bands at 82 k-points) on 16 vCPUs (AMD EPYC), summing to 49 s.", "r²SCAN single point with band energies, 4 runs (24 atoms): from 14 s (32 k-points, bands at 15 k-points) to 21 s (24 k-points, bands at 10 k-points) on 4 vCPUs (AMD EPYC), summing to 70 s.", "r²SCAN single point with Berry-phase polarisation, 27 runs (24 atoms): from 1.7 min (60 k-points) to 3.7 min (108 k-points) on 4 vCPUs (AMD EPYC), summing to 67 min.", "r²SCAN single point with Berry-phase polarisation, 9 runs (24 atoms, 108 k-points): 59 to 95 s each on 16 vCPUs (AMD EPYC), summing to 11 min.", "The learned potential PET-OMat, screening of polarisation-switching paths (24 atoms, 6 paths): 32 s on 4 vCPUs (Intel Xeon).", "Together these used 8.3 vCPU-hours."]}}